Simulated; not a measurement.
{"material": "an amorphous solid of 10.0% Ga, 25.0% Ge, 65.0% Se by atoms", "nominal_atomic_percent": {"Ga": 10.0, "Ge": 25.0, "Se": 65.0}, "how_its_cells_were_made": "A learned potential (a NEP) cooled 6 melts of about 100 atoms (starting temperature 1200 K) at 0.7 K/ps, under 0.3 GPa, and another, PET-MAD, annealed them. VASP, in r²SCAN+rVV10 without spin, then relaxed each glass's atoms and volume at 0 K. The melts were cooled under a load, which was chosen to bring six trial glasses near their measured densities. So fast a quench leaves more disorder than a real glass has, and the composition may really crystallise or unmix.", "cells": 6, "density": {"method": "The volume that VASP's r²SCAN+rVV10 gave after the learned potential's quench.", "known_error": "It was about 4% under the measured density in 32 chalcogenide glasses and films.", "g_per_cm3": 4.31}, "thermal_conductivity": {"method": "Calculated by the harmonic theory of Allen and Feldman, in r²SCAN+rVV10 without spin, by our plane-wave PAW DFT code. That relaxed each cell's atoms again at its volume, to 0.003 eV/Å, and found its force constants by perturbation theory, at 420 eV and Γ. They were interpolated to 4×4×4 wavevectors, with the long-ranged forces of the Born charges. A mode's diffusivity sums its couplings to the others by the heat flux, and we gave that sum's delta function a Gaussian's standard deviation of 0.42 to 0.44 meV, which is four spacings of the lower half of the modes. The modes have Bose–Einstein statistics, and the structure is frozen at every temperature. Anharmonicity, the long free paths of sound waves, any electrons' heat and a film's interfaces are left out.", "known_error": "It usually reads low, and it failed its check on changes. For about 35 chalcogenide glasses and films at room temperature, it gave a median of about 0.75 of the measured value, and 0.6 to 1.15 for eight in ten. Most bulk selenides read about 0.7, as did Ge₂Sb₂Te₅, the best-measured film, while one laboratory's films and two Te-rich glasses mostly read high. It followed the changes among bulk Ge–Ga–Se glasses, but among like tellurides it did worse than assuming none. Other temperatures are unchecked, and many such glasses soften or crystallise below 600 K.", "numerical_tests": "In tests on about ten chalcogenide cells, another k-point moved the value at 300 K by up to 4%, and the recommended 500 eV by about 1% at most. Leaving out the Born charges' forces lowered it by 2 to 6%. VASP's force constants, with our own sum, gave 7% more in one cell. Twice the atoms moved GeSe₂'s by −1 ± 3%.", "at_300_k_w_per_m_k": 0.16, "its_standard_error_over_the_cells": 0.001, "by_cell_at_300_k_w_per_m_k": {"1": 0.161, "2": 0.16, "3": 0.162, "4": 0.16, "5": 0.154, "6": 0.163}, "thermal_diffusivity_at_300_k_mm2_per_s": 0.121, "by_temperature_w_per_m_k": {"100 K": 0.139, "150 K": 0.15, "200 K": 0.156, "250 K": 0.158, "300 K": 0.16, "400 K": 0.162, "500 K": 0.162, "600 K": 0.163}}, "minimum_thermal_conductivity": {"method": "Cahill and Pohl's formula, for comparison, with the speeds of sound from Voigt's averages of VASP's r²SCAN+rVV10 elastic constants. For those a learned potential proposed how the ions follow a strain.", "known_error": "It reads high. For about 35 chalcogenides, the value at 300 K was a median 1.3 times the measured one, and 1.1 to 2.1 for eight in ten. Such cells' Young's moduli average about 14% under the measured ones, so the speeds are probably a little low.", "longitudinal_and_transverse_speeds_km_per_s": [2.35, 1.29], "at_300_k_w_per_m_k": 0.28, "at_high_temperature_w_per_m_k": 0.29}, "thermodynamics": {"method": "Our harmonic sums over the same r²SCAN+rVV10 modes of our DFT code, at constant volume.", "known_error": "They weren't checked against measurements. They leave out anharmonicity, expansion, the glass transition and the configurational entropy.", "heat_capacity_j_per_g_k": {"100 K": 0.218, "150 K": 0.264, "200 K": 0.287, "250 K": 0.3, "300 K": 0.308, "400 K": 0.315, "500 K": 0.319, "600 K": 0.321}, "vibrational_entropy_at_300_k_j_per_k_and_mole_of_atoms": 39.3, "zero_point_energy_mev_per_atom": 28.5}, "vibrations": {"method": "Our sums over the same harmonic r²SCAN+rVV10 modes and Allen–Feldman diffusivities of our DFT code, with the cells pooled. A participation ratio is 1 where all atoms share a mode's energy equally.", "known_error": "They weren't checked against measurements. In four cells of various glasses, VASP's wavenumbers agreed within about 5 cm⁻¹ (root mean square). So small a cell describes the lowest band poorly, and overstates a localised mode's participation ratio.", "columns": ["per cent of the modes", "their mean diffusivity in mm²/s", "per cent of the conductivity at 300 K", "their mean participation ratio at Γ", "per cent of the infrared intensity at Γ, by the Born charges of every cell"], "by_wavenumber_per_cm": {"0 to 20": [1.9, 0.528, 9.0, 0.36, 0.1], "20 to 40": [6.8, 0.323, 19.3, 0.44, 0.4], "40 to 60": [9.3, 0.226, 18.4, 0.46, 0.8], "60 to 80": [11.3, 0.175, 17.2, 0.47, 1.8], "80 to 100": [10.2, 0.14, 12.4, 0.46, 2.8], "100 to 120": [7.7, 0.105, 6.9, 0.42, 2.3], "120 to 140": [5.0, 0.077, 3.3, 0.35, 1.6], "140 to 160": [3.3, 0.034, 0.9, 0.17, 2.8], "160 to 180": [3.5, 0.021, 0.6, 0.11, 4.5], "180 to 200": [6.2, 0.027, 1.4, 0.17, 5.6], "200 to 220": [5.4, 0.024, 1.0, 0.15, 8.3], "220 to 240": [4.6, 0.023, 0.9, 0.13, 12.0], "240 to 260": [6.1, 0.052, 2.4, 0.2, 23.2], "260 to 280": [6.1, 0.062, 2.9, 0.22, 16.0], "280 to 300": [5.9, 0.041, 1.8, 0.19, 8.1], "300 to 320": [5.9, 0.035, 1.5, 0.14, 8.8], "320 to 340": [0.9, 0.008, 0.1, 0.06, 1.0]}}, "dielectric_response": {"method": "Perturbation theory in r²SCAN+rVV10 by our DFT code, on one shifted k-point, with the ions' part from the harmonic modes at Γ. One soft mode can dominate that part in a cell, so these are medians over every cell.", "known_error": "These weren't checked against measurements, and defect levels in a quenched cell's gap can inflate them. In 99 chalcogenide cells the electronic constant was a median 6% above that of a method in VASP, and the static one 9%. In cell 2, the program warned that the k-points may be too few for this response.", "electronic_dielectric_constant": 6.34, "static_dielectric_constant": 9.4, "mean_born_charges_e": {"Ga": 2.33, "Ge": 2.34, "Se": -1.26}}, "run_times": ["melt and quench on a learned NEP in LAMMPS, and an anneal on PET-MAD-S 1.6, 6 runs (100 atoms): 792 to 1,209 s each on 4 vCPUs (AMD EPYC, Intel Xeon).", "r²SCAN+rVV10 relaxation, perturbation theory with a field and Allen–Feldman sums in our DFT code, 6 runs (100 atoms): 2,667 to 3,271 s each on 16 vCPUs (AMD EPYC)."]}